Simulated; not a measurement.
{"formula": "Cu2GaS3", "space_group": "Imm2", "property": "optical response and colour of a metal", "method": {"name": "r²SCAN", "program": "dft", "known_error": "In our tests on 21 metals, its reflectance near 633 nm missed the measured one by 4 percentage points in the median, but by 19 to 28 in copper, TiN and AuAl₂, and in an earlier test by 38 in VN."}, "notes": ["The spectrum is that of independent particles, without local fields or spin–orbit coupling. The free electrons' damping isn't calculated, but taken as 0.1 eV. The transitions between bands are smeared by 0.1 eV, and their lifetimes, which would smooth peaks and dips, are left out.", "A reflectance is a flat surface's at normal incidence, and the colour is that of its mirror reflection in daylight. They and ε are means over polarisations. The film is free-standing and has that mean ε, and the sunlight is AM1.5G. The sphere is far smaller than the wavelength, and a value for a range is a mean over photon energy. The dip is the lowest clear local minimum from 390 to 750 nm, and its place is only rough.", "r²SCAN puts the filled d bands of Cu too high, so any transitions from them begin too low, in a true metal by some tenths of an eV.", "The lowest plasmon is taken as the first energy at which ε₁ rises through zero with an ε₂ under 2, or under 5 if that zero is sharp. The strongest peak of energy loss can lie far higher."], "values": {"unscreened_plasma_energy_of_free_electrons_eV": 2.94, "least_unscreened_plasma_energy_over_polarisations_eV": 2.53, "polarisation_of_plasmon_and_onset": "along a", "lowest_plasmon_eV": 1.69, "interband_onset_eV": null, "width_of_clear_window_above_plasmon_eV": 0.53, "reflectance_percent": {"450 nm": 17, "550 nm": 13, "633 nm": 7, "650 nm": 7}, "permittivity_at_633_nm": {"ε1": 2.9, "ε2": 0.59}, "dip_in_reflectance": {"wavelength_nm": 680, "reflectance_percent": 6}, "interband_ε2": {"0.5 eV": 23, "0.75 eV": 8.8, "1 eV": 2.9, "1.25 eV": 1.0, "1.5 eV": 0.72, "2 eV": 0.46, "3 eV": 0.94, "5 eV": 6.2}, "colour_CIELAB": {"L*": 41, "a*": -3, "b*": -11, "C*": 12}, "sunlight_absorbed_by_an_opaque_piece_percent": 65, "daylight_through_a_10_nm_film_percent": 89, "width_of_hyperbolic_range_eV": 0.01, "absorption_of_a_small_sphere_in_water_um2_per_um3": {"400 to 700 nm": 3.2, "700 to 1350 nm": 25}, "mean_interband_ε2_from_800_to_2500_nm": 5.5}, "structure": {"cell": {"a": 3.672, "b": 11.181, "c": 5.316}, "sites": [["Cu", "4d", 0, 0.3306, 0], ["Ga", "2a", 0, 0, 0.0167], ["S", "2b", 0, 0.5, 0.2514], ["S", "4d", 0, 0.1687, 0.2549]], "relaxed_in": "r²SCAN", "starting_structure": "a calculated one from the Alexandria database"}, "ground_state": {"method": "r²SCAN", "program": "dft", "energy_above_hull_meV_per_atom": 0, "magnetic_order": "none"}, "notes_on_the_results": {"notes": ["The free electrons' plasma energy is 2.94 eV (3.3 along a, 2.5 along b and 2.9 along c). The plasmon is given for light polarised along a, where the crystal conducts best. With the transitions between bands, the lowest plasmon lies at 1.69 eV, where that polarisation's ε₁ rises through zero and ε₂, with the free electrons' part, is 1.1. By axis, the lowest plasmons are: 1.69 eV along a, 1.44 eV along b and 1.49 eV along c.", "Up to 8 eV, the mean ε₂ of the transitions between bands has local peaks of 0.96 at 2.3 eV and 10 at 7.2 eV. For light polarised along a, the ε₂ of the transitions between bands is already over 1 at 0.3 eV, the lowest energy that is looked at, so no onset is given. But it falls under 1 higher up. Counting only energies below 5 eV, it stays there longest from 1.58 eV, and that stretch ends at 2.22 eV. It stays under 1 from the plasmon up to 2.22 eV, which is a clear window of 0.53 eV.", "At 633 nm, depending on the polarisation, it reflects 4% along a, 9% along b and 9% along c, a contrast of 6 points by the unrounded values.", "Between 0.5 and 5 eV, a small sphere of it in water absorbs with its most prominent peak at 1.22 eV, where its cross-section for each volume is 61 μm² per μm³ and ε is −3.2 + 1.5i for the polarisation that absorbs most. The sphere's plasmon needs ε₁ near −3.5 and a small ε₂.", "From 7.24 eV to 7.50 eV, ε₁ is negative for one polarisation and positive for another, and that is the widest of several such stretches. But to count as hyperbolic it has to be larger in size than ε₂ in both, and no such range is 0.05 eV wide. Within that stretch it comes nearest at 7.32 eV, where ε is −0.16 + 8.1i along a, −0.66 + 8.5i along b and 0.79 + 8.7i along c."]}, "run_times": {"this_property": ["r²SCAN single point with independent-particle optics (6 atoms, 540 k-points, 270-point k-mesh for the optics, 68 bands, k·p interpolation between the k-points): 51 s on 4 vCPUs (AMD EPYC)."]}}